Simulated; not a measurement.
{"formula": "La2AuGa", "space_group": "P4/mmm", "property": "Mössbauer parameters", "of": {"nucleus": "197Au"}, "method": {"name": "r²SCAN", "program": "dft", "known_error": "Those of linear gold(I) were 11 to 38% too small, and those of square-planar gold(III) up to 1.9 mm/s off, most of all where the measured one is near zero."}, "notes": ["Spin–orbit coupling is left out, which can move the gradients at and beside Au. In our tests it moved some heavy elements' by next to nothing, and Bi's in Bi₂Se₃ by over half.", "The line was fitted to shifts from −1.47 to +2.45 mm/s, so one outside that range may be further off."], "structure": {"cell": {"a": 3.725, "c": 7.744}, "sites": [["La", "2g", 0, 0, 0.2501], ["Au", "1c", 0.5, 0.5, 0], ["Ga", "1d", 0.5, 0.5, 0.5]], "relaxed_in": "r²SCAN", "starting_structure": "a calculated one from the Alexandria database"}, "values": {"sites": {"Au": {"isomer_shift_mm_per_s": null, "quadrupole_splitting_mm_per_s": 0.14, "Vzz_1e21_V_per_m2": 1.29, "asymmetry": 0, "Vzz_axis": "along c"}}}, "ground_state": {"method": "r²SCAN", "program": "dft", "energy_above_hull_meV_per_atom": 66, "magnetic_order": "none"}, "notes_on_the_results": {"notes": ["The parameters are for atoms at rest. Velocities are for the γ ray of 77.3 keV. The splitting has the sign of eQVzz, for the ground level's tabulated quadrupole moment Q of +547 mb (Stone, IAEA, INDC(NDS)-0833, 2021).", "At Au the isomer shift comes out as +6.85 mm/s.", "At Au, a coarser mesh of k-points changes the quadrupole splitting by 0.01 mm/s.", "By Löwdin's projections in the DFT code, Au's d orbitals hold 9.61 electrons, and dxy + dx²−y² − (dxz + dyz)/2 − dz² is −0.01, with z along the axis of Vzz. These counts move charge from anions to cations, so they compare only between sites with like neighbours, and to about 0.03 electron. A positive imbalance makes Vzz more positive, but uneven p orbitals, which aren't counted, often outweigh it.", "The isomer shift is against a source in Pt, from the density at the nucleus by a straight line that is fitted to the measured shifts of 12 sites. It misses those by nearly a fifth of their range, so the shift isn't given as a value."]}, "run_times": {"this_property": ["r²SCAN single point with electric field gradients (4 atoms, 8,820 k-points): 2.0 min on 4 vCPUs (Intel Xeon).", "r²SCAN single point with electric field gradients on a coarser k-mesh as a check (4 atoms, 3,584 k-points): 50 s on 4 vCPUs (Intel Xeon).", "r²SCAN single point (4 atoms, 1,960 k-points): 45 s on 4 vCPUs (Intel Xeon).", "Together these used 14 vCPU-minutes."]}}